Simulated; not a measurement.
{"formula": "MoPd12Sn3", "space_group": "P4/mmm", "property": "plasma frequency and Fermi velocity", "method": {"name": "r²SCAN", "program": "The DFT code and BoltzTraP2 26.3.1", "known_error": "In our tests on 28 metals, its plasma frequencies missed the measured ones by 13% in the median and were mostly too high, most of all in the magnets Fe and FeSn, at 1.7 and 2.6 times the measured."}, "notes": ["BoltzTraP2 interpolated the bands from 1356 irreducible k-points. The sums over the Fermi surface are at 300 K, without spin–orbit coupling. The plasma frequency is Drude's, unscreened. All electrons are taken to have one mean free path λ, which isn't calculated. Correlations that make electrons heavier are left out.", "These are the figures of the magnetic order that is given, and can change much with that order.", "The remaining notes are on the crystal's structure and ground state.", "r²SCAN can give a metal moments that are too large, or that the real one lacks, and can choose the wrong order."], "caution": "The crystal's structure or ground state is in some doubt; see the notes after the results.", "values": {"plasma_frequency_eV": 2.47, "rms_fermi_velocity_1e5_m_per_s": 3.34, "resistivity_times_mean_free_path_1e-16_ohm_m2": 29.2, "lowest_plasma_frequency_eV": 1.82, "highest_plasma_frequency_eV": 2.73, "resistivity_times_mean_free_path_along_best_axis_1e-16_ohm_m2": 23.9, "resistivity_times_mean_free_path_along_worst_axis_1e-16_ohm_m2": 52.9, "spin_polarisation_of_current_percent": 28}, "structure": {"cell": {"a": 3.975, "c": 15.951}, "sites": [["Mo", "1a", 0, 0, 0], ["Pd", "1c", 0.5, 0.5, 0], ["Pd", "1d", 0.5, 0.5, 0.5], ["Pd", "2h", 0.5, 0.5, 0.2456], ["Pd", "4i", 0, 0.5, 0.1187], ["Pd", "4i", 0, 0.5, 0.3734], ["Sn", "1b", 0, 0, 0.5], ["Sn", "2g", 0, 0, 0.2498]], "relaxed_in": "r²SCAN", "starting_structure": "a calculated one from the Alexandria database"}, "ground_state": {"method": "r²SCAN", "program": "dft", "energy_above_hull_meV_per_atom": 30, "magnetic_order": "ferromagnetic", "kind_of_order_is_decided_in_this_method": false}, "notes_on_the_results": {"notes": ["The plasma frequency is 2.73 eV in the ab plane and 1.82 along c, with a root mean square of 2.47.", "The resistivity times λ is 23.9 × 10⁻¹⁶ Ω m² in the ab plane and 52.9 along c, with a harmonic mean of 29.2.", "The mean plasma frequency is 1.97 eV for the majority spin and 1.48 eV for the minority spin, which add in squares. In these sums the two spins have 0.25 and 0.08 states per eV and atom, with root-mean-square velocities of 3.08 and 4.03 × 10⁵ m/s. With one relaxation time, the current's spin polarisation is 28%, in favour of the majority spin.", "The remaining notes are on the crystal's structure and ground state.", "The magnetic order is undecided, since the lowest states are too close to rank with confidence."]}, "run_times": {"this_property": ["r²SCAN single point with band energies, 18 runs (16 atoms, 1,152 k-points, spin-polarised): from 74 s (bands at 272 k-points) to 2.7 min (bands at 160 k-points) on 16 vCPUs, summing to 34 min.", "BoltzTraP2, band interpolation and Boltzmann transport, 5 runs (16 atoms): from 5 s (25 bands, 44 irreducible k-points) to 18 s (25 bands, 1,356 irreducible k-points) on 4 vCPUs (AMD EPYC), summing to 42 s.", "Together these used 9.0 vCPU-hours."]}}